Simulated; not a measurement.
{"formula": "SrCuScSe2S", "space_group": "Cmcm", "property": "band gap", "method": {"name": "HSE06, without phonons or spin–orbit coupling, but for the values that name the coupling", "program": "dft", "known_error": "In our tests on 80 compounds of Cu or Ag, HSE06 missed the measured gap by 0.35 eV on average, and was usually too narrow."}, "notes": ["Coordinates of k are in the reciprocal axes of the conventional cell."], "values": {"band_gap_eV": 1.61, "gap_type": "indirect", "valence_top_at": "Γ", "conduction_bottom_at": "zone-boundary point k = (0, 1, 0)", "least_direct_gap_eV": 1.99, "least_direct_gap_at": "zone-boundary point k = (0, 1, 0)", "band_gap_with_spin_orbit_eV": 1.59}, "structure": {"cell": {"a": 3.935, "b": 13.292, "c": 9.914}, "sites": [["Sr", "4c", 0, 0.2606, 0.25], ["Cu", "4c", 0, 0.5253, 0.25], ["Sc", "4a", 0, 0, 0], ["Se", "8f", 0, 0.3635, 0.5564], ["S", "4c", 0, 0.9319, 0.25]], "relaxed_in": "r²SCAN", "starting_structure": "a calculated one from the Open Quantum Materials Database"}, "ground_state": {"method": "r²SCAN", "program": "dft", "energy_above_hull_meV_per_atom": 0, "band_gap_eV": 0.97, "magnetic_order": "none"}, "notes_on_the_results": {"notes": ["The gap with spin–orbit coupling is HSE06's, less the 0.02 eV that the coupling takes from the gap in r²SCAN on this structure."]}, "run_times": {"this_property": ["HSE06 single point with band energies (12 atoms, 81 k-points, bands at 3 k-points): 45 s on 16 vCPUs (AMD EPYC).", "r²SCAN+SOC single point with band energies (12 atoms, 81 k-points, with a search for the band edges over many further k-points): 18 s on 16 vCPUs (AMD EPYC).", "Together these used 17 vCPU-minutes.", "Of these, the runs added for a study of the band edges with spin–orbit coupling (methods run: r²SCAN+SOC) used 4.8 vCPU-minutes.", "A calculation may also rest on runs that weren't added for it."]}}